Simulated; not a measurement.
{"formula": "RuAs2", "space_group": "Pnnm", "property": "the band gap in LAK, TASK, mTASK or HLE17, semilocal stand-ins for a hybrid", "method": {"name": "a meta-GGA made for gaps, starting from the crystal as relaxed in r²SCAN", "program": "VASP 6.6.1", "settings": {"functional": "LAK"}, "run_in": "LAK", "in_general": "Each meta-GGA is self-consistent on the ground state's structure and magnetic order, without spin–orbit coupling. In our tests against measured gaps, mean errors for s–p semiconductors and wide-gap insulators were: TASK +0.1 and −0.5 eV, mTASK +0.4 and +0.5, LAK −0.2 and −2.4, HLE17 −0.3 and −1.7, and r²SCAN −0.6 and −2.5. All were low for oxides with empty d shells, and TASK averaged −0.7 in oxides and fluorides. VASP gives the levels, and our own scripts find the band edges. Any check in GPAW calls Libxc through a wrapper of our own for LAK and HLE17, and makes some of its PAW files afresh."}, "structure": {"cell": {"a": 5.435, "b": 6.202, "c": 3.001}, "sites": [["Ru", "2a", 0, 0, 0], ["As", "4g", 0.1708, 0.3668, 0]], "relaxed_in": "r²SCAN", "starting_structure": "a measured one from the Crystallography Open Database"}, "values": {"band_gap_in_LAK_in_eV": 0.66, "excess_of_the_least_direct_gap_over_the_band_gap_in_LAK_in_eV": 0.43}, "notes_on_the_results": {"notes": ["Band gap in LAK, by VASP, on the structure that r²SCAN gave: 0.66 eV, indirect, from a point near k = (0.5, 0.5, 0.15) to a point near k = (0, 0, 0.25). The least direct gap is 1.09 eV, at a point near k = (0, 0.24, 0.25). Here k is in the reciprocal axes of the conventional cell.", "Band gap in r²SCAN itself, by our DFT code in the ground state: 0.57 eV, indirect, from a point near k = (0.5, 0.5, 0.16) to a point near k = (0, 0, 0.25)."]}, "run_times": {"this_calculation": ["VASP, LAK ground state and band-edge search (6 atoms, 168 k-points): 2.5 min on 16 vCPUs (AMD EPYC)."]}}